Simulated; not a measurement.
{"material": "hydrogenated amorphous silicon, with 10% H", "defect": "B in place of Si", "method": "These results are calculated by density functional theory, in the hybrid HSE06 unless a key names another functional. The film is modelled by 6 periodic cells, with no surface, which were chosen from 20 for a low energy, a wide gap and few dangling bonds. First learned NEP potentials quenched them from the melt at about 20 K/ps and a chosen density, with springs against gas molecules, and the learned PET-MAD-S 1.6 annealed those. r²SCAN then aged each by keeping whichever of over 100 local disturbances lowered it, and r²SCAN+rVV10 relaxed it to zero stress. Plain r²SCAN then relaxed its atoms once more. Each site is a random Si atom of a cell. The film only relaxes about the defect, and isn't melted or annealed with it, so an impurity that was there during growth may be bonded otherwise. A plane-wave PAW code relaxed each charge at fixed volume and spin, first in r²SCAN (500 eV) from distorted starts and from the neighbouring charges' structures, and then in HSE06 (450 eV) from the best of those, at Γ. Spin–orbit coupling and zero-point motion are left out. Charged cells have Kumagai and Oba's correction, and vertical levels that of Gake et al., both in our own code, with the film's dielectric constants from perturbation theory in r²SCAN, at Γ in one to three of its cells.", "known_error": "The cell's size and the search weren't tested for this film. In oxides and nitrides each moved a site's level in HSE06 by about 0.2 eV. Three of its six cells have a three-fold Si of their own, and HSE06 gaps about 0.35 eV narrower. A state with no unpaired electron may hold its pair away from any added defect.", "check_against_measurements": "Only one quantity was checked in this film. In HSE06, the U of the dangling bond that an H vacancy leaves was 0.15 eV, with a standard deviation of 0.24 over four sites, against about 0.3 from spin resonance.", "definitions": "A level is the Fermi level at which two relaxed charges are equal in energy, whatever barrier lies between them. A vertical level keeps the atoms of its first charge, and has no attraction between electron and hole. Each method's edges are its own highest filled and lowest empty levels of the same cell with nothing added. They can be tail states, and they and the film's own traps can lie on the miscoordinated atoms that a fast quench leaves. U is the level at which a charge gains an electron less that at which it loses one. It is given only at sites where every carrier is on or beside the defect, and the spin on the B changes in both steps with no bond between anions made or broken, so its mean needn't be the difference of the mean levels. A carrier counts as spread if under about half of it lies in a sphere of 15 atoms' volume. So small a cell can't hold a shallow, hydrogen-like state. A state with no unpaired electron is spin-restricted. Each method has its own state of each charge, which is the lowest that it found, except that one with a spread carrier has to be 0.7 eV lower to count, and one with a carrier trapped elsewhere 0.5 eV. Charges that weren't tried can be lower, as the film itself can trap further carriers. A bond is any contact within 0.45 Å of the covalent radii's sum that no third atom bridges at over 80°. Formation energies have the Fermi level at the method's own valence edge, and exchange atoms with α-rhombohedral B and Si. They leave out what the glass itself gained, where undoing the defect shows a gain. An atom's spin or share is that in its Voronoi cell.", "charges_tried": ["0", "−1"], "site": "1 of 6", "place_angstrom": [3.27, 5.66, 7.13], "bonds_of_the_Si_that_was_there_in_r2scan": "Si at 2.34, Si at 2.36, Si at 2.42, Si at 2.50 Å", "the_host_cells_atoms_by_number_of_bonds_in_r2scan": {"H": {"1": 12}, "Si": {"4": 108}}, "structure_before_relaxing_made_from_the_r2scan_host": {"lattice_angstrom": [[12.889, 0.17, -0.217], [0.167, 13.565, -0.238], [-0.216, -0.236, 13.363]], "positions_angstrom": {"H1": [11.04, 7.11, 0.62], "H2": [-0.08, 4.54, 3.49], "H3": [2.37, 5.29, 12.05], "H4": [11.3, 13.44, 1.04], "H5": [10.95, 6.59, 2.96], "H6": [0.14, 6.29, 12.87], "H7": [2.85, 7.66, 13.01], "H8": [1.88, 4.07, 1.22], "H9": [12.53, 2.19, 10.69], "H10": [13.6, 1.8, 12.94], "H11": [11.26, 4.22, 6.18], "H12": [11.87, 16.85, 12.92], "Si13": [7.2, 9.91, 1.19], "Si14": [7.74, 13.59, 6.39], "Si15": [0.79, 6.51, 9.7], "Si16": [7.3, 9.81, 12.26], "Si17": [10.1, 4.69, 5.36], "Si18": [12.51, 6.84, 5.56], "Si19": [3.3, 1.0, 10.6], "Si20": [12.1, 7.32, 7.86], "Si21": [2.73, 10.0, 1.83], "Si22": [7.11, 1.82, 1.74], "Si23": [12.41, 10.38, 4.37], "Si24": [8.63, 8.16, 4.4], "Si25": [8.63, 10.06, 5.85], "Si26": [6.67, 7.94, 8.61], "Si27": [12.18, 0.68, 5.45], "Si28": [2.74, 4.73, 5.06], "Si29": [6.55, 12.12, 1.31], "Si30": [5.68, 8.16, 1.5], "Si31": [8.85, 8.09, 11.91], "Si32": [3.01, -0.19, 2.15], "Si33": [8.84, 5.26, 7.19], "Si34": [2.57, 7.98, 9.45], "Si35": [10.52, 6.75, 4.38], "Si36": [0.37, 12.79, 8.56], "Si37": [8.28, 6.93, 9.95], "Si38": [11.86, 2.97, 9.6], "Si39": [2.83, 12.03, 5.29], "Si40": [8.36, 3.12, 7.87], "Si41": [6.44, 4.75, 3.54], "Si42": [3.37, 1.85, 3.01], "Si43": [0.52, 2.55, 5.99], "Si44": [6.31, 3.34, 8.95], "Si45": [7.92, 2.17, 5.82], "Si46": [7.96, 12.0, 4.7], "Si47": [7.2, 4.87, 10.49], "Si48": [5.27, 11.26, 8.05], "Si49": [4.77, 13.22, 0.17], "Si50": [-0.53, 1.94, 0.09], "Si51": [9.77, 1.88, 9.19], "Si52": [3.33, 10.41, 6.92], "Si53": [5.31, 5.78, 11.46], "Si54": [7.38, 10.09, 7.91], "Si55": [8.96, 11.33, 9.28], "Si56": [5.1, 9.39, 11.62], "Si57": [11.23, -0.63, 7.12], "Si58": [5.32, 4.5, 7.15], "Si59": [4.34, 11.01, 10.21], "Si60": [1.08, 8.42, 5.25], "Si61": [9.56, 7.34, 0.65], "Si62": [3.18, 3.35, 1.2], "Si63": [11.04, 8.89, 11.68], "Si64": [2.74, 2.32, 5.22], "Si65": [3.4, 12.59, 11.56], "Si66": [0.82, 2.89, 8.31], "Si67": [5.51, 1.2, 9.68], "Si68": [9.07, 9.03, 2.28], "Si69": [2.51, 8.21, 3.39], "Si70": [5.59, 1.37, 13.16], "Si71": [6.78, 6.31, 6.9], "Si72": [9.65, 12.59, 3.15], "Si73": [3.36, 0.49, 6.68], "Si74": [6.97, 0.52, 11.44], "Si75": [10.9, 4.94, 10.6], "Si76": [6.19, 6.14, 0.37], "Si77": [11.5, 10.67, 0.2], "Si78": [1.31, 10.7, 8.21], "Si79": [4.8, 4.94, 1.81], "Si80": [0.95, 12.86, 2.15], "Si81": [2.13, 4.72, 9.05], "Si82": [6.66, 6.88, 4.64], "Si83": [9.43, 13.34, 8.03], "Si84": [10.85, 10.54, 2.5], "Si85": [8.96, 4.08, 11.84], "Si86": [2.75, 8.11, 7.05], "Si87": [10.99, 13.98, 11.73], "Si88": [3.35, 4.56, 11.19], "Si89": [10.7, 1.03, 3.76], "Si90": [4.85, 7.64, 10.11], "Si91": [3.99, 8.97, 0.12], "Si92": [-0.57, 12.32, 10.66], "Si93": [8.46, 5.28, 0.55], "Si94": [9.68, -1.23, 13.13], "Si95": [5.62, 13.51, 7.45], "Si96": [1.31, 11.53, 11.89], "Si97": [2.2, 10.1, 10.24], "Si98": [4.9, 8.12, 3.74], "Si99": [0.87, 11.08, 0.68], "Si100": [8.18, 3.78, 2.34], "Si101": [5.59, 1.43, 3.6], "Si102": [3.87, 11.63, 3.27], "Si103": [8.09, 11.86, 11.38], "Si104": [10.17, 6.26, 8.78], "Si105": [6.0, 12.57, 3.51], "Si106": [10.96, 10.7, 6.18], "Si107": [0.43, 4.64, 4.9], "Si108": [11.1, 10.47, 9.89], "Si109": [8.99, 1.77, 11.36], "Si110": [0.68, 12.28, 4.44], "Si111": [8.54, 13.32, 1.21], "Si112": [12.14, 9.67, 7.92], "Si113": [5.94, 3.19, 5.21], "Si114": [12.28, 6.76, 11.39], "Si115": [9.37, 2.87, 4.13], "Si116": [3.66, 2.54, 12.36], "Si117": [3.53, 6.15, 3.29], "Si118": [1.92, 0.86, 8.64], "Si119": [11.98, 0.97, 1.84], "B120": [3.27, 5.66, 7.13]}}, "gap_in_hse06_ev": 1.55, "gap_in_r2scan_ev": 1.18, "levels": [{"charges": "0/−1", "above_valence_edge_in_hse06_ev": 0.36, "below_conduction_edge_in_hse06_ev": 1.19, "above_valence_edge_in_r2scan_ev": 0.22, "notes_on_hse06": ["Here a carrier lies mainly on the film's atoms beyond the defect's first neighbours at charge 0, in a trap that the film has anyway or that the defect made."]}], "states_in_hse06": [{"charge": "0", "unpaired_electrons": 1, "carriers": "some trapped elsewhere in the film", "lowest_of_the_charges_tried_at_fermi_levels": "below 0.36 eV", "formation_energy_in_r2scan_ev": 1.3, "bonds_of_the_added_B": "Si at 2.04, Si at 2.04, Si at 2.12, Si at 2.28 Å", "atoms_with_most_spin": [{"atom": "Si113", "spin": 0.2, "from_the_added_atom_angstrom": 3.8, "bonds": "Si at 2.35, Si at 2.35, Si at 2.49, Si at 2.60 Å"}, {"atom": "Si45", "spin": 0.12, "from_the_added_atom_angstrom": 5.8, "bonds": "Si at 2.33, Si at 2.35, Si at 2.36, Si at 2.38 Å"}], "unpaired_electrons_tried_in_either_method": [1], "starts": {"HSE06": 3, "r²SCAN": 12}, "largest_force_ev_per_angstrom": 0.018, "relaxed_positions_of_atoms_that_moved_over_0.15_angstrom": {"H2": [0.14, 4.6, 3.49], "Si28": [2.8, 4.86, 5.35], "Si40": [8.18, 3.13, 7.84], "Si44": [6.17, 3.41, 8.95], "Si45": [7.69, 2.15, 5.73], "Si52": [3.32, 10.25, 6.91], "Si58": [5.12, 4.75, 7.26], "Si81": [2.25, 4.8, 8.84], "Si86": [2.82, 7.85, 7.05], "Si113": [5.72, 3.35, 5.3]}}, {"charge": "−1", "unpaired_electrons": 0, "lowest_of_the_charges_tried_at_fermi_levels": "above 0.36 eV", "formation_energy_in_r2scan_ev": 1.52, "correction_included_in_hse06_ev": 0.15, "bonds_of_the_added_B": "Si at 2.04, Si at 2.06, Si at 2.12, Si at 2.31 Å", "unpaired_electrons_tried_in_either_method": [0], "starts": {"HSE06": 1, "r²SCAN": 10}, "largest_force_ev_per_angstrom": 0.014, "relaxed_positions_of_atoms_that_moved_over_0.15_angstrom": {"H2": [0.11, 4.59, 3.5], "Si28": [2.79, 4.81, 5.33], "Si52": [3.33, 10.24, 6.9], "Si58": [5.14, 4.65, 7.18], "Si81": [2.26, 4.78, 8.83], "Si86": [2.85, 7.83, 7.04]}}], "converged_relaxations_on_16_vcpus": {"HSE06": {"count": 4, "median_seconds": 175, "longest_seconds": 207}, "r²SCAN": {"count": 22, "median_seconds": 40, "longest_seconds": 76}}}